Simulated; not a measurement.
{"formula": "GeSbP", "space_group": "Pm", "property": "relaxed structure and formation energy", "method": {"name": "r²SCAN+rVV10", "program": "dft"}, "notes": ["A learned potential took the relaxation's first steps, and DFT finished it. No distortion of lower symmetry was looked for, except any that an order of spins or orbitals brings, so the crystal may be unstable against one.", "The values with spin–orbit coupling rest on a further run, with no atom moved. All the others leave it out.", "The hull is built from a list of measured and predicted phases of these elements, in the same method. Most of those were relaxed by a learned potential and then loosely by DFT, which in a few left the potential's cell as it was.", "A label such as Ge1 counts that element's sites, in the structure's order.", "Our list of phases has no other structure of this formula, so none was compared."], "caution": "Some of these results are doubtful; see the notes after them.", "structure": {"cell": {"a": 5.907, "b": 3.759, "c": 7.012, "beta": 101.31}, "sites": [["Ge", "1a", 0, 0, 0], ["Ge", "1b", 0.4553, 0.5, 0.8095], ["Sb", "1a", 0.1297, 0, 0.3887], ["Sb", "1b", 0.4925, 0.5, 0.4339], ["P", "1a", 0.5991, 0, 0.0004], ["P", "1b", 0.0549, 0.5, 0.8091]], "relaxed_in": "r²SCAN+rVV10", "before_relaxation": {"source": "a calculated one from the Alexandria database", "space_group": "Pm", "cell": {"a": 5.984, "b": 3.808, "c": 7.073, "beta": 101.43}, "sites": [["Ge", "1a", 0, 0, 0], ["Ge", "1b", 0.4554, 0.5, 0.8121], ["Sb", "1a", 0.1305, 0, 0.3923], ["Sb", "1b", 0.4926, 0.5, 0.4345], ["P", "1a", 0.5999, 0, 0.0036], ["P", "1b", 0.0545, 0.5, 0.8081]]}}, "values": {"formation_energy_eV_per_atom": 0.069, "energy_above_hull_meV_per_atom": 82, "cohesive_energy_eV_per_atom": 3.4, "band_gap_eV": 0.28, "gap_is_direct": false, "least_direct_gap_eV": 0.38, "density_g_per_cm3": 4.9, "volume_Å3_per_atom": 25.45, "magnetic_order": "none", "formation_energy_with_spin_orbit_eV_per_atom": 0.07, "band_gap_with_spin_orbit_eV": 0.22, "least_direct_gap_with_spin_orbit_eV": 0.31, "dimensions_of_bonding": 3, "is_polar": true, "nearest_neighbours_Å": {"Ge–P": 2.36, "Ge–Sb": 2.68}, "neighbours": {"Ge1": "3 P at 2.37 Å and 1 Sb at 2.68 Å [GeP₃Sb, with angles of 95, 104, 105 and 122°]", "Ge2": "3 P (1 at 2.36 and 2 at 2.37 Å) and 1 Sb at 2.69 Å [GeP₃Sb tetrahedron, angles 104 to 118°]", "Sb1": "1 Ge at 2.68 Å and 2 Sb at 2.82 Å", "Sb2": "1 Ge at 2.69 Å and 2 Sb at 2.82 Å", "P1": "3 Ge at 2.37 Å", "P2": "3 Ge (1 at 2.36 and 2 at 2.37 Å)"}, "shortest_distances_of_other_pairs_Å": {"Ge–Ge": 3.74}, "lowest_mixture_of_other_formulas": [{"formula": "GeP", "space_group": "C2/m", "share_of_atoms": 0.667, "formation_energy_eV_per_atom": -0.021, "structure_is_from": "the Materials Project"}, {"formula": "Sb", "share_of_atoms": 0.333}], "energy_above_that_mixture_meV_per_atom": 82}, "notes_on_the_results": {"notes": ["With a gap as narrow as this crystal's, r²SCAN+rVV10 can put the wrong valley lowest, as it does in Ge.", "Through its 3 P, each Ge shares corners with 6 Ge (Ge–P–Ge 104 to 105°). That count leaves out Sb.", "The formation energy is relative to diamond Ge, rhombohedral Sb and black P (measured enthalpies usually start from red P or else from white P, which lies higher).", "No moments survive from a start with parallel spins.", "The band gap is indirect, from a point near k = (0.19, 0.03, 0.1) to a point near k = (0.12, 0, −0.01). At their nearest, the two edges' k-points lie 0.15 Å⁻¹ apart. The least direct gap lies at a point near k = (0.13, 0, 0.02). Here k is in the reciprocal axes of the conventional cell.", "Spin–orbit coupling changes the gap by at most a third, and on average narrows the direct gaps by under a third of the least one, so the bands are taken not to be inverted by it.", "In r²SCAN+rVV10, a gap as narrow as this crystal's is often half the real one, or less."], "on_the_method": {"known_error": "On compounds with a large volume per atom in our tests, it missed measured formation enthalpies by 0.06 eV per atom and volumes by 1.7% on average. Its competing phases and elements may have used any of our builds. Put on one zero, their energies agreed within 0.13 meV per atom in nine of ten, but about one magnetic run in fifty ended in another state."}}, "run_times": {"relaxation_and_ground_state": ["The learned potential PET-MAD, first guess at the structure, which DFT may not use (6 atoms): 16 s on 4 vCPUs (AMD EPYC).", "r²SCAN+rVV10 single point, 5 runs (6 atoms): from 8 s (80 k-points) to 23 s (80 k-points, spin-polarised, light settings) on 4 vCPUs, summing to 70 s.", "r²SCAN+rVV10 relaxation (6 atoms, 120 k-points, 6 steps): 9 s on 16 vCPUs (AMD EPYC).", "r²SCAN+rVV10 single point with band energies (6 atoms, 144 k-points, bands at 229 k-points): 8 s on 16 vCPUs (AMD EPYC).", "r²SCAN+rVV10 single point with band energies, 4 runs (6 atoms, 144 k-points): from 9 s (bands at 10 k-points) to 11 s (bands at 20 k-points) on 4 vCPUs (AMD EPYC), summing to 40 s.", "r²SCAN+rVV10+SOC single point with band energies, 2 runs (6 atoms, 80 k-points): 8 s (bands at 15 k-points) and 13 s (with a search for the band edges over many further k-points) on 16 vCPUs (AMD EPYC).", "Together these used 19 vCPU-minutes."]}}